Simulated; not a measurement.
{"formula": "GaAlSbAs", "space_group": "R3m", "property": "lattice thermal conductivity", "of": {"temperature_K": 300}, "method": {"name": "the phonons' Boltzmann equation with three-phonon, four-phonon and isotope scattering but none by electrons, and wave-like tunnelling between branches, on forces from r²SCAN+rVV10", "program": "The DFT code, phono3py 4.13 and FourPhonon 1.3, with our own scripts for the force constants", "known_error": "In our test of r²SCAN near 300 K on 44 crystals that are bonded in three dimensions, it lay typically 13% above single crystals' measured values and 50% above polycrystals', and one in ten was off by a factor of 2. None of those was a metal or a magnet, or held hydrogen."}, "notes": ["Ga and Al are ordered here on sites with like surroundings, over which a real sample may mix them at random. The conductivity is the ordered model's. Scattering by disorder is left out, so the disordered alloy's may be several times lower, above all where it mixes unlike masses.", "The conductivity is a mean over directions, for the perfect lattice as it is at 0 K, whether or not that survives to this temperature.", "The force constants were fitted to the forces in 150 randomly displaced supercells, without the long-range forces of Born charges, which need a gap.", "The strongest bonds set the cubic forces' share, which says little of a loosely held atom.", "The carriers' medians are weighted by the heat that each mode carries, and that of the free path needn't be the product of the other two. These medians follow whichever modes still carry the heat, so more scattering can raise them.", "Branches are counted from the lowest at each wavevector.", "The phonons' mesh has 3,249 wavevectors, and a listed mode's share of the heat is that of all its equivalent wavevectors together. The modes nearest Γ also stand for the longer waves that the mesh misses, so their shares, and those of the lowest frequencies, depend on the mesh.", "The grains' walls are taken to scatter every phonon. The values by axis within one grain include tunnelling.", "The heat capacity and the diffusivity too are the vibrations' alone.", "The supercells' electrons are smeared by 0.2 eV, which weakens any anomaly that comes from the Fermi surface.", "Wavevectors q are in the reciprocal axes of the conventional cell.", "The values leave out spin–orbit coupling."], "caution": "The crystal's structure or ground state is in some doubt; see the notes after the results.", "structure": {"cell": {"a": 4.178, "c": 20.489}, "sites": [["Ga", "3a", 0, 0, 0], ["Al", "3a", 0, 0, 0.4901], ["Sb", "3a", 0, 0, 0.8712], ["As", "3a", 0, 0, 0.3704]], "relaxed_in": "r²SCAN+rVV10", "starting_structure": "a calculated one from the Alexandria database"}, "values": {"conductivity_W_per_m_K": 28, "conductivity_by_axis_W_per_m_K": {"a": 29, "b": 29, "c": 28}, "isotopically_pure_conductivity_W_per_m_K": 29, "conductivity_in_100_nm_grains_W_per_m_K": 11, "conductivity_by_axis_within_one_100_nm_grain_W_per_m_K": {"a": 12, "b": 12, "c": 10}, "frequency_below_which_heat_is_carried_in_100_nm_grains_cm-1": {"50%": 71, "90%": 124}, "percent_of_heat_by_the_lowest_three_branches_in_100_nm_grains": 59, "lattice_thermal_diffusivity_mm2_per_s": 19, "isochoric_heat_capacity_MJ_per_m3_K": 1.47, "heat_carriers": {"median_free_path_nm": 170, "median_speed_km_per_s": 2.5, "median_lifetime_ps": 69, "percent_of_heat_capacity_that_carries_half_the_heat": 2.2}, "frequency_below_which_heat_is_carried_cm-1": {"50%": 51, "90%": 96}, "percent_of_heat_by_frequency_cm-1": {"0 to 20": 6, "20 to 40": 28, "40 to 60": 24, "60 to 80": 20, "80 to 100": 13, "100 to 120": 4, "over 120": 5}, "percent_of_heat_by_branch": {"1": 29, "2": 27, "3": 19, "4": 12, "5": 11, "6": 1, "7 to 12": 1}, "modes_that_carry_the_most_heat": [{"branch": 3, "at": "q = (1/19, 0, 0)", "equivalent_wavevectors": 6, "frequency_cm-1": 24, "speed_km_per_s": 5.0, "lifetime_ps": 270, "percent_of_heat": 3.0}, {"branch": 1, "at": "q = (1/19, 0, 0)", "equivalent_wavevectors": 6, "frequency_cm-1": 12, "speed_km_per_s": 2.6, "lifetime_ps": 820, "percent_of_heat": 2.5}, {"branch": 3, "at": "q = (1/19, 0, 1/3)", "equivalent_wavevectors": 6, "frequency_cm-1": 34, "speed_km_per_s": 4.6, "lifetime_ps": 240, "percent_of_heat": 2.2}, {"branch": 3, "at": "q = (0, 0, 1/3)", "equivalent_wavevectors": 2, "frequency_cm-1": 28, "speed_km_per_s": 5.1, "lifetime_ps": 380, "percent_of_heat": 1.9}, {"branch": 3, "at": "q = (0, 1/19, 1/3)", "equivalent_wavevectors": 6, "frequency_cm-1": 36, "speed_km_per_s": 4.8, "lifetime_ps": 170, "percent_of_heat": 1.7}, {"branch": 3, "at": "q = (1/19, 1/19, 1/3)", "equivalent_wavevectors": 12, "frequency_cm-1": 48, "speed_km_per_s": 4.6, "lifetime_ps": 110, "percent_of_heat": 1.6}, {"branch": 2, "at": "q = (0, 1/19, 1/3)", "equivalent_wavevectors": 6, "frequency_cm-1": 22, "speed_km_per_s": 3.0, "lifetime_ps": 360, "percent_of_heat": 1.4}, {"branch": 1, "at": "q = (1/19, 0, 1/3)", "equivalent_wavevectors": 6, "frequency_cm-1": 21, "speed_km_per_s": 3.0, "lifetime_ps": 370, "percent_of_heat": 1.4}], "heat_capacity_weighted_anharmonic_linewidth_percent_of_frequency": 0.41, "cubic_forces_at_classical_thermal_displacements_percent_of_harmonic": 16, "four_phonon_percent_of_heat_carrying_phonons_scattering": 13, "tunnelling_percent_of_conductivity": 0}, "ground_state": {"method": "r²SCAN+rVV10", "program": "dft", "energy_above_hull_meV_per_atom": 104, "magnetic_order": "none"}, "notes_on_the_results": {"notes": ["In r²SCAN+rVV10 the crystal has no gap, or one of under 0.1 eV. Heat that electrons carry, which is most of a good metal's, is left out, and so is their scattering of phonons. In our test, InAs, InSb and black phosphorus, whose calculated gaps are under 0.1 eV, came within 13% of their measured conductivities. Cu, TiC and θ-TaN came within 15% of the lattice's part in published calculations that have that scattering, but W was 4 times as high. Al was about 2 to 3.5 times as high as published even without it. TiN, HfN, TaC and NbC, which were checked for their high values, were 4 to 9 times as high as published lattice parts.", "The conductivity would be 18% higher without four-phonon scattering, and 2% lower in the relaxation-time approximation.", "Our own correction for the longest sound waves, which phono3py's mesh samples poorly, gives 8% of the conductivity.", "By the fitted force constants, the lowest optical mode at Γ is 55 cm⁻¹, moving the atoms mostly perpendicular to c, with 41% of its kinetic energy on Sb, 27% on Ga and 24% on As; and the lowest mode of the waves that double the cell, at q = (0, 0, 3/2), is 45 cm⁻¹, moving the atoms mostly perpendicular to c, with 46% of its kinetic energy on Sb, 23% on As, 20% on Ga and 11% on Al. A mode can be low because its atoms are heavy, so these shares needn't show which atom is held most loosely.", "A separate calculation of its harmonic spectrum, by frozen waves, found no imaginary mode at its own wavevectors.", "The remaining notes are on the crystal's structure and ground state.", "The ground state's bands, in r²SCAN+rVV10, touch or overlap only slightly, and that functional can close a real gap."]}, "run_times": {"this_property": ["Drawing of randomly displaced supercells: 1 s on 4 vCPUs (Intel Xeon).", "r²SCAN+rVV10 single point, 150 runs: from 7 s (20 atoms, 48 k-points) to 39 s (32 atoms, 60 k-points) on 16 vCPUs (AMD EPYC), summing to 41 min.", "r²SCAN+rVV10 single point, 4 runs (16 atoms, 3×3×3 k-mesh): 14 to 17 s each on 4 vCPUs (AMD EPYC), summing to 61 s.", "phono3py and FourPhonon, phonon Boltzmann transport with three-phonon scattering and randomly sampled four-phonon processes, after a fit of force constants to given forces (4 atoms, 3,249 three-phonon q-points): 2.1 min on 16 vCPUs (AMD EPYC).", "Together these used 12 vCPU-hours."]}}